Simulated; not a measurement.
{"formula": "AgGeSiP3", "space_group": "Cm", "property": "quasiparticle band gap", "method": {"name": "G₀W₀ from HSE06 with the DFT code's correction for the incomplete basis, without phonons or spin–orbit coupling", "program": "The DFT code, with the basis correction from", "known_error": "In our tests on 27 compounds of Ag, G₀W₀ from HSE06 with the basis correction and the self-energy's diagonal alone missed 14 measured band gaps by 0.3 eV on average (by 11% in the median) and by 0.8 at worst, and was too wide in 13 and too narrow in 1. It lay from 0.01 eV above to 1.25 eV above the 13 measured optical gaps, which excitons can lower, and differed from them by 20% in the median. Spin–orbit coupling was included in 1 of those tests."}, "notes": ["Coordinates of k are in the reciprocal axes of the conventional cell."], "caution": "The crystal's structure or ground state is in some doubt; see the notes after the results.", "values": {"band_gap_eV": 0.58, "gap_type": "indirect, but nearly direct", "valence_top_at": "zone-boundary point k = (1, 0, 0)", "conduction_bottom_at": "near k = (0.75, 0, 0.25)", "least_direct_gap_eV": 0.64, "least_direct_gap_at": "zone-boundary point k = (1, 0, 0)", "numerical_error_eV": 0.25, "quasiparticle_weight_at_valence_top": 0.77, "quasiparticle_weight_at_conduction_bottom": 0.79, "gap_between_the_same_states_in_HSE06_eV": 0.35, "gap_between_the_same_states_with_bare_exchange_eV": 5.3}, "structure": {"cell": {"a": 12.743, "b": 3.753, "c": 5.608, "beta": 115.89}, "sites": [["Ag", "2a", 0, 0, 0], ["Ge", "2a", 0.3336, 0, 0.3368], ["Si", "2a", 0.6635, 0, 0.665], ["P", "2a", 0.1735, 0, 0.9139], ["P", "2a", 0.5033, 0, 0.2928], ["P", "2a", 0.8218, 0, 0.5803]], "relaxed_in": "r²SCAN", "starting_structure": "a calculated one from the Open Quantum Materials Database"}, "ground_state": {"method": "r²SCAN", "program": "dft", "energy_above_hull_meV_per_atom": 22, "band_gap_eV": 0.0, "magnetic_order": "none"}, "notes_on_the_results": {"notes": ["At their nearest, the two edges' k-points lie 0.28 Å⁻¹ apart.", "On 128 k-points, with the screening and the empty bands cut off at 100 eV, G₀W₀'s gap is an unconverged 0.39 eV between the final edge states. Extrapolating the mesh, from 50 and 128 points, changes that by +0.04 eV. The DFT code's own correction for the incomplete basis, taken from two further runs on that finer mesh, one without it and one with it and with the program's own choice of bands and screening cutoff, changes it by +0.15 eV. The numerical error is about ±0.25 eV, mostly from the basis. The basis's share of that error isn't measured for this crystal, but is taken as 40% of the correction, and at least 0.25 eV.", "The compact d levels of Ag converge very slowly with the basis in GW, so where they form a band edge, the gap rests on the DFT code's correction for that basis, and may be off by a few tenths of an eV.", "As is usual, this G₀W₀ takes only the self-energy's diagonal, and linearises the quasiparticle equation. The weights Z are from the runs without the basis correction.", "The DFT code gives the quasiparticle levels and their correction for the basis, and our own scripts extrapolate them in k-points and interpolate them onto a denser mesh of k-points.", "The remaining notes are on the crystal's structure and ground state.", "The ground state's bands, in r²SCAN, touch or overlap only slightly, and that functional can close a real gap."]}, "run_times": {"this_property": ["G₀W₀@HSE06 quasiparticle energies with their ground state (6 atoms, 50 k-points, 300 bands, 100 eV screening cutoff): 3.0 min on 4 vCPUs (Intel Xeon).", "G₀W₀@HSE06 quasiparticle energies with their ground state (6 atoms, 128 k-points, 300 bands, 100 eV screening cutoff): 1.7 min on 16 vCPUs (Intel Xeon).", "r²SCAN single point with band energies (6 atoms, 384 k-points, bands at 52 k-points): 4 s on 16 vCPUs (AMD EPYC).", "G₀W₀@HSE06 quasiparticle energies without the basis correction, with their ground state (6 atoms, 128 k-points, 300 bands, 100 eV screening cutoff): 6.0 min on 4 vCPUs (Intel Xeon).", "G₀W₀@HSE06 quasiparticle energies with the basis correction, with their ground state (6 atoms, 128 k-points, 188 bands, 100 eV screening cutoff): 5.5 min on 4 vCPUs (Intel Xeon).", "Together these used 86 vCPU-minutes."]}}